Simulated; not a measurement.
{"formula": "Rb2KPuBr6", "space_group": "P2_1/c", "property": "magnetic ground state among collinear orders", "method": {"name": "r²SCAN+rVV10", "program": "dft", "known_error": "On compounds of Ce, Yb and the actinides in our tests, it told rightly whether a magnet has a net moment or is an antiferromagnet in 29 of 41, and gave moments to 30 of 43 that have no magnetic order."}, "notes": ["The moments are spins alone, and a site's is that within a sphere whose radius is about 0.4 of its atom's shortest bond.", "The values with spin–orbit coupling rest on a further run, with no atom moved and the spins started along c. All the others leave it out. A small change in an actinide's spin doesn't show that the coupling matters little.", "A partly filled 5f shell has several states in r²SCAN, and a calculation can end in one that is up to 0.1 eV per atom above the lowest, with another gap and another ranking of the magnetic orders.", "The moments on plutonium are the spins alone, without the orbital moment, which opposes the spin and is usually as large or larger. The real moments on plutonium, and their order, may be quite different, or they may vanish. With five 5f electrons plutonium's real moment is about 1 μB at most, and with six it is zero, so a larger spin here doesn't mean a larger real moment.", "r²SCAN puts the filled 5f levels of plutonium too high and the empty ones too low, so the real gap may be much wider than r²SCAN's, as it was by 1.5 to 2 eV in our tests of three dioxides.", "With spin–orbit coupling a gap in r²SCAN+rVV10 is usually too narrow, so it needn't be nearer the real one than the gap without."], "caution": "Some of these results are doubtful; see the notes after them.", "values": {"magnetic_order": "ferromagnetic", "kind_of_order_is_decided_in_this_method": false, "net_moment_μB_per_formula_unit": 5.0, "magnetisation_T": 0.16, "site_moments_μB": {"Pu": 4.79}, "with_spin_orbit": {"sizes_of_spin_moments_μB": {"Pu": 4.63}, "net_spin_moment_μB_per_formula_unit": 4.85}, "without_it_on_the_same_k_points": {"sizes_of_spin_moments_μB": {"Pu": 4.79}, "net_spin_moment_μB_per_formula_unit": 5.0}, "list_of_orders": [{"order": "spins opposed in all of the Pu–Pu pairs at 7.68 Å and half at 8.01 Å", "energy_meV_per_magnetic_atom": -0.2}, {"order": "parallel spins", "energy_meV_per_magnetic_atom": 0}, {"order": "spins opposed in all of the Pu–Pu pairs at 7.68 Å and none at 8.01 Å", "energy_meV_per_magnetic_atom": 0.0}, {"order": "spins opposed in all of the Pu–Pu pairs at 7.68 Å and all at 8.01 Å", "energy_meV_per_magnetic_atom": 0.0}]}, "structure": {"cell": {"a": 7.684, "b": 8.566, "c": 13.537, "beta": 123.04}, "sites": [["Rb", "4e", 0.2115, 0.0907, 0.7494], ["K", "2a", 0, 0, 0], ["Pu", "2d", 0.5, 0, 0.5], ["Br", "4e", 0.14, 0.1735, 0.4479], ["Br", "4e", 0.2758, 0.7077, 0.4383], ["Br", "4e", 0.3829, 0.0392, 0.2619]], "relaxed_in": "r²SCAN+rVV10", "starting_structure": "a calculated one from the Alexandria database"}, "ground_state": {"method": "r²SCAN+rVV10", "program": "dft", "energy_above_hull_meV_per_atom": 27}, "notes_on_the_results": {"notes": ["By their coarse meshes of k-points, the list's energies can be several meV off.", "The magnetic order is undecided, since the lowest states are too close to rank with confidence. One of them has opposed spins and no net moment, and the values are for another.", "This is the lowest state found from six collinear starts. The list's distances and energies, per Pu, are from rougher runs with fewer k-points, on the structure relaxed from parallel spins. With the full k-points, and relaxed only where that promised a gain, the best other state lies within 0.1 meV per Pu of it. The list leaves out further states, from +1.0 up."]}}